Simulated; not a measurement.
{"formula": "IrPS", "space_group": "P2_13", "property": "point defect", "of": {"defect": "P vacancy"}, "method": {"name": "HSE06 supercell at one k-point, with the atoms held where r²SCAN left them after a search in PBEsol, and corrected for its size", "program": "VASP 6.6.1, with our DFT code for the band gap and the permittivities, and pydefect 0.10.1 for the correction"}, "notes": ["In such a compound of Ir, HSE06's gap may be too wide as well as too narrow, and the levels' depths err with it.", "The remaining notes are on the crystal's structure and ground state.", "The gap in r²SCAN is typically 20 to 30% too narrow, by our tests."], "values": {"host_band_gap_eV": 2.71, "stable_charges": [1, 0, -1, -2], "transition_levels": [{"charges": "+1/0", "above_valence_band_eV": 1.18, "below_conduction_band_eV": 1.54}, {"charges": "0/-1", "above_valence_band_eV": 1.62, "below_conduction_band_eV": 1.09}, {"charges": "-1/-2", "above_valence_band_eV": 2.03, "below_conduction_band_eV": 0.68}]}, "structure": {"cell": {"a": 5.667}, "sites": [["Ir", "4a", 0.2562, 0.2562, 0.2562], ["P", "4a", 0.8616, 0.8616, 0.8616], ["S", "4a", 0.64, 0.64, 0.64]], "relaxed_in": "r²SCAN", "starting_structure": "a calculated one from the Materials Project"}, "ground_state": {"method": "r²SCAN", "program": "our DFT code", "energy_above_hull_meV_per_atom": 14, "magnetic_order": "none"}, "notes_on_the_results": {"notes": ["Charges from +3 to −3 were calculated, in a supercell of 48 atoms whose images lie 9.8 Å apart. There, at one mean-value k-point, away from Γ, VASP relaxed 20 defect structures with PBEsol, and then, with r²SCAN, the best at each charge that the defect held. A relaxation stops, often at its first step in the second functional, once it is predicted to gain under 4 meV more in the first or 8 meV in the second, and that gain is counted. One that runs out of steps may have up to 50 meV left. The size correction (after Kumagai and Oba) uses a static permittivity of 15.6.", "VASP then ran HSE06 on seven of the defect's structures and on the perfect cell, with the atoms held. Those are the states that were stable in r²SCAN or might become so, and the hybrid hasn't tested any other charge. The valence-band top is the perfect cell's highest level, moved by r²SCAN's step from its k-point to the true top, and the gap of 2.7 eV is HSE06's by our DFT code. These values leave out spin–orbit coupling, which narrows the ground state's gap by 0.06 eV.", "As the Fermi level rises through the gap, the defect's charge goes from +1 to 0, then −1, then −2. (+1/0) lies 1.18 eV above the valence-band top and 1.54 eV below the conduction-band bottom. (0/−1) lies 1.62 eV above the valence-band top and 1.09 eV below the conduction-band bottom. (−1/−2) lies 2.03 eV above the valence-band top and 0.68 eV below the conduction-band bottom.", "Counting from the valence-band top, the study from r²SCAN's energies, in the same gap, has (+1/0) at 1.17 eV; (0/−1) at 1.57 eV; (−1/−2) at 2.13 eV.", "At a charge of +1, its nearest S (at first 2.18 Å away) moves about 0.3 Å inwards, and its 3 nearest Ir (at first 2.34 Å away) move about 0.1 Å outwards. At a charge of 0, with one unpaired electron and 71% of the atoms' spin on three Ir and one S, its nearest S (at first 2.18 Å away) moves about 0.2 Å inwards, and its 3 nearest Ir (at first 2.34 Å away) move about 0.05 Å outwards. At a charge of −1, its nearest S (at first 2.18 Å away) moves about 0.15 Å inwards, and its 3 nearest Ir (at first 2.34 Å away) move about 0.05 Å outwards. At a charge of −2, with one unpaired electron and 77% of the atoms' spin on three Ir, its nearest S (at first 2.18 Å away) moves about 0.15 Å inwards, and its 3 nearest Ir (at first 2.34 Å away) move about 0.05 Å outwards.", "The remaining notes are on the crystal's structure and ground state.", "The crystal lies 14 meV per atom above another structure of this formula, one built by analogy with a form of IrSbS, in space group Pca2_1."], "on_the_method": {"known_error": "This sort of defect wasn't checked systematically, but donors' levels deeper than 0.1 eV were 0.3 eV from measured ones on average, and anion vacancies' 0.5 eV."}}, "run_times": {"this_property": ["Our DFT code, r²SCAN single point (12 atoms, 54 k-points): 9 s on 4 vCPUs (Intel Xeon).", "Our DFT code, HSE06 single point with band energies (12 atoms, 54 k-points, bands at 5 k-points): 49 s on 16 vCPUs (AMD EPYC).", "Our DFT code, r²SCAN single point with band energies (12 atoms, 5×5×5 k-mesh, bands at 4 k-points): 8 s on 4 vCPUs (Intel Xeon).", "Our DFT code, r²SCAN DFPT Γ-point phonons, permittivity and Born charges with their ground state (12 atoms, 5×5×5 k-mesh, further k-points of its own for the field's response): 25 s on 16 vCPUs (AMD EPYC).", "pydefect, finite-size charge corrections, 30 runs: 2 to 3 s each on 4 vCPUs (AMD EPYC), summing to 69 s.", "Its runs, timed or not, include those on the perfect crystal, and the semilocal search for the defect's structures."]}}